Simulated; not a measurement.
{"formula": "Y4RuAl12", "space_group": "Im-3m", "property": "Mössbauer parameters", "of": {"nucleus": "99Ru"}, "method": {"name": "r²SCAN", "program": "dft", "known_error": "In our tests its isomer shifts missed 11 measured ones by 0.06 mm/s on average, of a range of 1.9."}, "notes": ["The parameters are for atoms at rest. Velocities are for the γ ray of 89.4 keV.", "The isomer shift is against Ru metal, from the density at the nucleus by a straight line that is fitted to the measured shifts of 11 sites. Four of those are complex ions, which we calculated in salts of our own choice."], "structure": {"cell": {"a": 8.614}, "sites": [["Y", "8c", 0.25, 0.25, 0.25], ["Ru", "2a", 0, 0, 0], ["Al", "12d", 0.25, 0, 0.5], ["Al", "12e", 0.2839, 0, 0]], "relaxed_in": "r²SCAN", "starting_structure": "a calculated one from the Alexandria database"}, "values": {"sites": {"Ru": {"isomer_shift_mm_per_s": -0.34, "quadrupole_coupling_mm_per_s": 0}}}, "ground_state": {"method": "r²SCAN", "program": "dft", "energy_above_hull_meV_per_atom": 46, "magnetic_order": "none"}, "notes_on_the_results": {"notes": ["By Löwdin's projections, Ru's d orbitals hold 7.74 electrons. These counts move charge from anions to cations, so they compare only between sites with like neighbours, and to about 0.03 electron."]}, "run_times": {"this_property": ["r²SCAN single point with electric field gradients (17 atoms, 9×9×9 k-mesh): 6 s on 16 vCPUs (AMD EPYC).", "r²SCAN single point with electric field gradients (17 atoms, 7×7×7 k-mesh): 9 s on 4 vCPUs (AMD EPYC).", "r²SCAN single point (17 atoms, 9×9×9 k-mesh): 7 s on 16 vCPUs (AMD EPYC).", "Together these used 4.1 vCPU-minutes."]}}